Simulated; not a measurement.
{"formula": "C24H24O2S6", "space_group": "P-1", "property": "spin–orbit splittings at the band edges", "method": {"name": "r²SCAN with spin–orbit coupling", "program": "dft", "known_error": "In our tests on 11 semiconductors with no atom heavier than tellurium, r²SCAN's split-off energies were typically 5% under the measured ones (in Carrier and Wei, arXiv:cond-mat/0403409), while its gaps are usually too narrow, and its spin splittings have had only one test against measurement (Sakano et al., arXiv:1205.3005)."}, "notes": ["The bands, and so the gap, were made self-consistent with spin–orbit coupling, with no atom moved.", "The crystal has an inversion, which with time reversal keeps every level twofold, so no band's spins are split.", "Coordinates of k are in the reciprocal axes of the conventional cell."], "caution": "The crystal's structure or ground state is in some doubt; see the notes after the results.", "values": {"r²SCAN_gap_without_the_coupling_eV": 0.52, "r²SCAN_gap_with_the_coupling_eV": 0.52, "valence_top_at": "zone-boundary point k = (0, 0.5, 0)", "conduction_bottom_at": "zone-boundary point k = (0, 0.5, 0.5)", "valence_spin_splitting_meV": 0, "valence_spin_splitting_coefficient_α_eV_Å": 0, "conduction_spin_splitting_meV": 0, "conduction_spin_splitting_coefficient_α_eV_Å": 0}, "structure": {"cell": {"a": 6.232, "b": 8.571, "c": 11.401, "alpha": 79.26, "beta": 78.87, "gamma": 87.69}, "sites": [["C", "2i", -0.0033, 0.2277, 0.2362], ["C", "2i", 0.0079, 0.9269, 0.6995], ["C", "2i", 0.0815, 0.7835, 0.0583], ["C", "2i", 0.0895, 0.9488, 0.9906], ["C", "2i", 0.1477, 0.2144, 0.5498], ["C", "2i", 0.1958, 0.2657, 0.1573], ["C", "2i", 0.2878, 0.4664, 0.4019], ["C", "2i", 0.2907, 0.9834, 0.9108], ["C", "2i", 0.3358, 0.2947, 0.4547], ["C", "2i", 0.3475, 0.1423, 0.1599], ["C", "2i", 0.439, 0.8599, 0.9098], ["C", "2i", 0.4829, 0.54, 0.3087], ["H", "2i", -0.0009, 0.2146, 0.5121], ["H", "2i", 0.1137, 0.2702, 0.6305], ["H", "2i", 0.1416, 0.6919, 0.7548], ["H", "2i", 0.1438, 0.4708, 0.3592], ["H", "2i", 0.2292, 0.3791, 0.0971], ["H", "2i", 0.2458, 0.5352, 0.4753], ["H", "2i", 0.3266, 0.099, 0.8545], ["H", "2i", 0.3747, 0.2274, 0.3805], ["H", "2i", 0.3701, 0.4658, 0.6516], ["H", "2i", 0.4542, 0.6642, 0.272], ["H", "2i", 0.4822, 0.2901, 0.4954], ["H", "2i", 0.481, 0.5226, 0.7681], ["O", "2i", 0.064, 0.2855, 0.8656], ["S", "2i", 0.2298, 0.0101, 0.5954], ["S", "2i", 0.2366, 0.9763, 0.2636], ["S", "2i", 0.3385, 0.6875, 0.011]], "relaxed_in": "r²SCAN+rVV10", "starting_structure": "a measured one from the Crystallography Open Database"}, "ground_state": {"method": "r²SCAN+rVV10", "program": "dft", "energy_above_hull_meV_per_atom": 155, "magnetic_order": "none"}, "notes_on_the_results": {"notes": ["Without the coupling, neither edge is a threefold level that lies clear of the other bands, so no split-off energy is given.", "The remaining notes are on the crystal's structure and ground state.", "In our tests on crystals of molecules, so narrow a gap in r²SCAN+rVV10 was typically 25 to 40% narrower than HSE06's, which may itself be too narrow."]}, "run_times": {"this_property": ["r²SCAN single point, 2 runs (56 atoms): 7 s (20 k-points) and 17 s (72 k-points) on 16 vCPUs (AMD EPYC).", "r²SCAN single point with band energies, 2 runs (56 atoms, 48 k-points): 29 s (bands at 66 k-points) and 38 s (bands at 155 k-points) on 16 vCPUs (AMD EPYC).", "r²SCAN+SOC single point with band energies (56 atoms, 30 k-points, with a search for the band edges over many further k-points): 34 s on 16 vCPUs (AMD EPYC).", "Together these used 33 vCPU-minutes."]}}